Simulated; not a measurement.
{"formula": "Pt2GeSi", "space_group": "Pmc2_1", "property": "relaxed structure and formation energy", "method": {"name": "r²SCAN", "program": "our DFT code", "known_error": "On alloys and other crystals with few anions or none in our tests, it missed measured formation enthalpies by 0.05 eV per atom and volumes by 1.5% on average. Its competing phases and elements may have used any of our builds. Put on one zero, their energies agreed within 0.13 meV per atom in nine of ten, but about one magnetic run in fifty ended in another state."}, "notes": ["A learned potential took the relaxation's first steps, and DFT finished it. No distortion of lower symmetry was looked for, except any that an order of spins or orbitals brings, so the crystal may be unstable against one.", "The values with spin–orbit coupling rest on a further run, with no atom moved. All the others leave it out. In our tests on six compounds, our DFT code and VASP differed by 0.01 eV per atom on average in the coupling's effect on the formation energy.", "The hull is built from a list of measured and predicted phases of these elements, in the same method. Most of those were relaxed by a learned potential and then loosely by DFT, which in a few left the potential's cell as it was.", "In our tests the cohesive energies of 22 transition metals missed by 0.4 eV per atom on average, and a compound carries its elements' errors in proportion.", "The states at the Fermi level are averaged over about 0.1 eV.", "A label such as Pt1 counts that element's sites, in the structure's order.", "The formation energy is relative to fcc Pt, diamond Ge and diamond Si."], "values": {"formation_energy_eV_per_atom": -0.566, "energy_above_hull_meV_per_atom": 27, "cohesive_energy_eV_per_atom": 5.54, "band_gap_eV": 0.0, "states_at_fermi_level_per_eV_per_atom": 0.22, "unenhanced_sommerfeld_coefficient_mJ_per_K2_per_mol_of_atoms": 0.52, "density_g_per_cm3": 12.91, "volume_Å3_per_atom": 15.78, "magnetic_order": "none", "formation_energy_with_spin_orbit_eV_per_atom": -0.536, "band_gap_with_spin_orbit_eV": 0.0, "states_at_fermi_level_with_spin_orbit_per_eV_per_atom": 0.23, "dimensions_of_bonding": 3, "is_polar": true, "nearest_neighbours_Å": {"Pt–Si": 2.39, "Pt–Ge": 2.49}, "neighbours": {"Pt1": "4 Si (2 at 2.45 and 2 at 2.70 Å), 2 Ge at 2.49 and 2.57 Å and 4 Pt (2 at 2.90 and 2 at 2.97 Å)", "Pt2": "2 Si at 2.39 and 2.67 Å, 4 Ge (2 at 2.50 and 2 at 2.67 Å) and 4 Pt (2 at 2.96 and 2 at 2.97 Å)", "Ge": "6 Pt at 2.49 to 2.67 Å and 2 Si at 2.97 Å", "Si": "6 Pt at 2.39 to 2.70 Å and 2 Ge at 2.97 Å"}, "shortest_distances_of_other_pairs_Å": {"Ge–Ge": 3.45, "Si–Si": 3.48}, "lowest_mixture_of_other_formulas": [{"formula": "Pt6Si5", "space_group": "P2_1/m", "share_of_atoms": 0.458, "formation_energy_eV_per_atom": -0.713, "structure_is_from": "the Materials Project"}, {"formula": "Pt2Ge3", "space_group": "Pnma", "share_of_atoms": 0.417, "formation_energy_eV_per_atom": -0.408, "structure_is_from": "the Materials Project"}, {"formula": "Pt2Si", "space_group": "I4/mmm", "share_of_atoms": 0.125, "formation_energy_eV_per_atom": -0.769, "structure_is_from": "the Materials Project"}], "energy_above_that_mixture_meV_per_atom": 27}, "structure": {"cell": {"a": 3.667, "b": 6.05, "c": 5.69}, "sites": [["Pt", "2a", 0, 0.0465, 0], ["Pt", "2b", 0.5, 0.4323, 0.0168], ["Ge", "2a", 0, 0.3386, 0.6912], ["Si", "2b", 0.5, 0.1653, 0.3251]], "relaxed_in": "r²SCAN", "before_relaxation": {"source": "a calculated one from the Open Quantum Materials Database", "space_group": "Pmc2_1", "cell": {"a": 3.691, "b": 6.088, "c": 5.731}, "sites": [["Pt", "2a", 0, 0.0494, 0], ["Pt", "2b", 0.5, 0.4338, 0.0078], ["Ge", "2a", 0, 0.3385, 0.6834], ["Si", "2b", 0.5, 0.1627, 0.3169]]}}, "notes_on_the_results": {"notes": ["Another structure of this formula, one from OQMD in space group P2_1/m, lies 18 meV per atom below the crystal. That structure has a formation energy of −0.583 eV per atom and 15.8 Å³ per atom, and is listed with 8 atoms in its primitive cell. On its own mesh of k-points, that structure's gap is zero in r²SCAN.", "No lower state came from starting with parallel spins.", "Its electrons could fill whole bands, but these overlap the next by at least 1.62 eV."]}, "run_times": {"relaxation_and_ground_state": ["The learned potential PET-MAD, first guess at the structure, which DFT may not use (8 atoms): 14 s on 4 vCPUs (Intel Xeon).", "Our DFT code, r²SCAN single point, 5 runs (8 atoms): from 14 s (240 k-points, light settings) to 35 s (672 k-points) on 4 vCPUs (Intel Xeon), summing to 1.9 min.", "Our DFT code, r²SCAN relaxation, 2 runs (8 atoms): 7 s (300 k-points, 7 steps) and 19 s (672 k-points, 4 steps) on 16 vCPUs.", "Our DFT code, r²SCAN single point with band energies (8 atoms, 350 k-points, bands at 310 k-points): 10 s on 16 vCPUs (Intel Xeon).", "Our DFT code, r²SCAN single point with density of states (8 atoms, 160 k-points, 1,280-point k-mesh for the density of states): 22 s on 4 vCPUs (Intel Xeon).", "Our DFT code, r²SCAN+SOC single point with density of states (8 atoms, 160 k-points, 1,280-point k-mesh for the density of states): 40 s on 16 vCPUs (Intel Xeon).", "Together these used 30 vCPU-minutes."]}}